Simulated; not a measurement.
{"formula": "Ca6Co3FeO12", "space_group": "C2", "property": "relaxed structure and formation energy", "method": {"name": "r²SCAN+U (U = 2.3 eV on Co and 2.5 eV on Fe)", "program": "dft", "known_error": "On oxides and halides with a U in our tests, it missed measured formation enthalpies by 0.03 eV per atom and volumes by 1% on average. Its competing phases and elements may have used any of our builds. Put on one zero, their energies agreed within 0.13 meV per atom in nine of ten, but about one magnetic run in fifty ended in another state."}, "notes": ["A learned potential took the relaxation's first steps, and DFT finished it. No distortion of lower symmetry was looked for, except any that an order of spins or orbitals brings, so the crystal may be unstable against one.", "The hull is built from a list of measured and predicted phases of these elements, in the same method. Most of those were relaxed by a learned potential and then loosely by DFT, which in a few left the potential's cell as it was.", "The energies of the metals with a U, and of O₂, F₂ and Cl₂, each have a shift that is fitted to measured formation enthalpies.", "A label such as Ca1 counts that element's sites, in the structure's order.", "The formation energy is relative to fcc Ca, Co's fitted energy, Fe's fitted energy and O₂'s fitted energy.", "Its gap is called direct or indirect in the zone of the magnetic cell, which is twice as large as the crystal's primitive cell and folds its bands.", "In our tests on oxides, the gap in r²SCAN with a U missed measured ones by 0.5 eV on average, and was about as often too wide as too narrow.", "r²SCAN+U can choose the wrong magnetic order, or give one to a crystal that really has none.", "With a U, an order of the d orbitals can distort a crystal far more than it really does."], "caution": "Some of these results are doubtful; see the notes after them.", "values": {"formation_energy_eV_per_atom": -2.435, "energy_above_hull_meV_per_atom": 11, "band_gap_eV": 1.47, "gap_is_direct": false, "least_direct_gap_eV": 1.49, "density_g_per_cm3": 4.48, "volume_Å3_per_atom": 11.2, "magnetic_order": "antiferromagnetic", "kind_of_order_is_decided_in_this_method": false, "net_moment_μB_per_formula_unit": 0.0, "dimensions_of_bonding": 3, "is_polar": true, "nearest_neighbours_Å": {"Co–O": 1.9, "Fe–O": 2.05, "Ca–O": 2.32}, "neighbours": {"Ca1, Ca2, Ca3 and Ca4": "8 O at 2.32 to 2.56 Å", "Co1": "6 O (2 at 2.02, 2 at 2.04 and 2 at 2.11 Å) [distorted CoO₆ trigonal prism]", "Co2": "6 O (1 at 1.90, 3 at 1.91 and 2 at 1.92 Å) [CoO₆ octahedron, angles 85 to 95°]", "Fe": "6 O (2 at 2.05, 2 at 2.06 and 2 at 2.07 Å) [FeO₆ trigonal prism]", "O1, O3 and O6": "1 Co at 1.91 to 1.92 Å, 1 Fe at 2.05 to 2.07 Å (Co–O–Fe 81 to 82°) and 4 Ca at 2.33 to 2.56 Å", "O2, O4 and O5": "2 Co at 1.90 to 2.11 Å and 4 Ca at 2.32 to 2.56 Å"}, "shortest_distances_of_other_pairs_Å": {"Co–Co": 2.6, "Co–Fe": 2.6, "Ca–Co": 2.98, "Ca–Ca": 3.33, "Ca–Fe": 3.35}, "lowest_mixture_of_other_formulas": [{"formula": "CaCo2O4", "space_group": "Pmmn", "share_of_atoms": 0.477, "formation_energy_eV_per_atom": -1.879, "structure_is_from": "the Materials Project"}, {"formula": "CaO", "space_group": "Fm-3m", "share_of_atoms": 0.318, "formation_energy_eV_per_atom": -3.293, "structure_is_from": "the Materials Project"}, {"formula": "Ca2Fe2O5", "space_group": "Pnma", "share_of_atoms": 0.204, "formation_energy_eV_per_atom": -2.452, "structure_is_from": "the Materials Project"}], "energy_above_that_mixture_meV_per_atom": 11}, "structure": {"cell": {"a": 8.673, "b": 9.051, "c": 6.288, "beta": 93.54}, "sites": [["Ca", "2a", 0, 0, 0], ["Ca", "2b", 0, 0.2401, 0.5], ["Ca", "4c", 0.1826, 0.5542, 0.6318], ["Ca", "4c", 0.1827, 0.6835, 0.1315], ["Co", "2a", 0, 0.3641, 0], ["Co", "4c", 0.2493, 0.3704, 0.2506], ["Fe", "2b", 0, 0.8705, 0.5], ["O", "4c", 0.0592, 0.7716, 0.7901], ["O", "4c", 0.0611, 0.4708, 0.2922], ["O", "4c", 0.124, 0.0347, 0.6589], ["O", "4c", 0.1242, 0.2054, 0.1598], ["O", "4c", 0.2201, 0.4341, 0.9613], ["O", "4c", 0.2226, 0.8048, 0.4597]], "relaxed_in": "r²SCAN+U (U = 2.3 eV on Co and 2.5 eV on Fe)", "before_relaxation": {"source": "a calculated one from the Materials Project", "space_group": "R32", "cell": {"a": 9.166, "c": 10.487}, "sites": [["Ca", "9d", 0.3686, 0, 0], ["Ca", "9e", 0.6302, 0, 0.5], ["Co", "3a", 0, 0, 0], ["Co", "6c", 0, 0, 0.2497], ["Fe", "3b", 0, 0, 0.5], ["O", "18f", 0.0231, 0.175, 0.1352], ["O", "18f", 0.0232, 0.8473, 0.6353]]}}, "notes_on_the_results": {"notes": ["The crystal's relaxation began in space group R32 with 22 atoms in the primitive cell, and didn't keep that symmetry.", "Through their 8 O, Ca1 and Ca3 each share faces with 4 Ca and 2 Co, edges with 4 Ca, 1 Co and 2 Fe, and corners with 4 Ca and 4 Co. Through their 8 O, Ca2 and Ca4 each share faces with 4 Ca and 2 Co, edges with 4 Ca, 2 Co and 1 Fe, and corners with 4 Ca, 2 Co and 2 Fe. Through its 6 O, Co1 shares faces with 2 Co, edges with 9 Ca, and corners with 6 Ca. Through its 6 O, Co2 shares faces with 6 Ca, 1 Co and 1 Fe, and corners with 6 Ca. Through its 6 O, Fe shares faces with 2 Co, edges with 9 Ca, and corners with 6 Ca.", "Another structure of this formula, one from the Materials Project in space group C2 too, lies 5 meV per atom above the crystal, which counts as a tie, and has nearly the same volume.", "Occupations of the d shells' natural orbitals, out of 1 for each spin, with U = 2.3 eV on Co and 2.5 eV on Fe: Co1, majority 1.00 × 5 and minority 0.99, 0.39, 0.36, 0.13, 0.12; Co2, majority 0.99, 0.98, 0.97, 0.36 × 2 and minority 0.99 × 3, 0.34 × 2; Fe, majority 1.00 × 3, 0.99 × 2 and minority 0.26 × 2, 0.13 × 2, 0.10.", "The electrons with a U may settle in several states, and this is the lowest that a search found in this cell. The orbitals with a U have less symmetry than the starting structure, and the atoms were free to follow."]}, "run_times": {"relaxation_and_ground_state": ["The learned potential PET-OMat, first guess at the structure, which DFT may not use (22 atoms): 14 s on 4 vCPUs (AMD EPYC).", "r²SCAN+U single point, 2 runs (22 atoms, spin-polarised): 6.1 min (36 k-points) and 7.2 min (54 k-points) on 4 vCPUs (AMD EPYC).", "r²SCAN+U search for the lowest filling of the orbitals, 4 runs (spin-polarised, light settings): from 54 s (44 atoms, 6 k-points) to 17 min (22 atoms, 3×3×3 k-mesh) on 4 vCPUs (AMD EPYC), summing to 40 min.", "r²SCAN+U single point, 18 runs (22 atoms): from 15 s (30 k-points, light settings) to 6.6 min (54 k-points, spin-polarised) on 4 vCPUs (AMD EPYC), summing to 31 min.", "r²SCAN+U single point, 19 runs (spin-polarised): from 15 s (44 atoms, 12 k-points, light settings) to 73 s (44 atoms, 72 k-points) on 16 vCPUs (AMD EPYC), summing to 8.8 min.", "r²SCAN+U relaxation, 4 runs (22 atoms, spin-polarised): from 26 s (36 k-points, 4 steps) to 51 s (144 k-points, 2 steps) on 16 vCPUs (AMD EPYC), summing to 2.5 min.", "r²SCAN+U single point with band energies, 2 runs (44 atoms, 72 k-points, spin-polarised): 2.2 min (bands at 56 k-points) and 2.9 min (bands at 36 k-points) on 16 vCPUs (AMD EPYC).", "Together these used 10 vCPU-hours."]}}